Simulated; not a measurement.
{"formula": "Mg2Ru2Ge", "space_group": "P4/mbm", "property": "orbital make-up of the electronic states", "method": {"name": "r²SCAN, with Löwdin's projections of the states", "program": "our DFT code", "known_error": "In our tests on 61 crystals, our DFT code and VASP agreed within 0.05 eV on a centre and 1 point on a share nine times in ten, but another choice of orbitals often changes a share by 10 to 60% of itself, and typically moves a centre by 0.1 eV, or by 0.3 for an early metal's d and 0.7 for a metal's p."}, "notes": ["Our DFT code projects the states on free atoms' orbitals, made orthogonal by Löwdin's method, and our own script averages over energy, so counts and shares are approximate.", "A shell's centre is the mean energy of the middle 80% of its filled states, over all its element's atoms, and its marks are the means around their 10% and 90% points. Its count includes its share of the bonds, so a formally empty shell has one too.", "Energies are from the Fermi level, and states are counted down to −12 eV, or −17 for Ge 4s and Ge 4p. A shell may have gaps between its marks, so its centre is a mean and needn't be a level. Weight in a distant band can pull a mark far out, and the centre too.", "Densities of states are of both spins, and are converged to about 5%, except beside narrow peaks and in dips. Those at the Fermi level are averaged over about 0.1 eV, so beside a steep edge they take in its tail.", "The rest of the states lies in shells that aren't named, such as most elements' outer s, or in no orbital, as between the atoms. Most metals' empty p shells aren't projected on, so their neighbours' counts and shares take in part of that weight."], "caution": "The crystal's structure or ground state is in some doubt; see the notes after the results.", "structure": {"cell": {"a": 6.235, "c": 4.278}, "sites": [["Mg", "4g", 0.1654, 0.6654, 0], ["Ru", "4h", 0.3595, 0.8595, 0.5], ["Ge", "2b", 0, 0, 0.5]], "relaxed_in": "r²SCAN", "starting_structure": "a calculated one from the Open Quantum Materials Database"}, "values": {"filled_shells": {"Ru 4d": {"electrons_per_atom": 7.8, "centre_eV": -2.21, "lower_mark_eV": -4.1, "upper_mark_eV": -0.5}, "Ge 4s": {"electrons_per_atom": 1.4, "centre_eV": -9.31, "lower_mark_eV": -10.1, "upper_mark_eV": -5.8}, "Ge 4p": {"electrons_per_atom": 3.0, "centre_eV": -3.69, "lower_mark_eV": -5.3, "upper_mark_eV": -1.7}}, "states_at_the_fermi_level_per_eV_per_atom": 0.46, "mean_states_per_eV_per_atom_in_ranges_from_the_fermi_level": {"−1.5 to 0 eV": 0.78, "−0.3 to 0 eV": 0.75, "0 to 0.3 eV": 0.46, "0 to 1.5 eV": 0.36}, "shares_at_the_fermi_level_percent": {"Ru 4d": 82, "Ge 4p": 4, "the rest": 14}, "states_at_the_fermi_level_per_eV_per_atom_of_its_element": {"Ru 4d": 0.95, "Ge 4s": 0.007, "Ge 4p": 0.087}}, "ground_state": {"method": "r²SCAN", "program": "our DFT code", "energy_above_hull_meV_per_atom": 27, "magnetic_order": "ferromagnetic", "kind_of_order_is_decided_in_this_method": false}, "notes_on_the_results": {"notes": ["Within 1.5 eV of the Fermi level the density of states, per eV and atom and averaged over about 0.1 eV, is highest (0.95) at −0.40 eV. Within 1.5 eV of the Fermi level it is lowest (0.21) at +0.50 eV.", "The remaining notes are on the crystal's structure and ground state.", "The magnetic order is undecided, since the lowest states are too close to rank with confidence. DFT often gives a metal weak moments that the real one lacks, so this one's may not be real."]}, "run_times": {"this_property": ["Our DFT code, r²SCAN single point with density of states (10 atoms, 288 k-points, 1,815-point k-mesh for the density of states, spin-polarised): 40 s on 16 vCPUs (AMD EPYC)."]}}